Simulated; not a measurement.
{"formula": "Rb2BiNpO6", "space_group": "Fm-3m", "property": "relaxed structure and formation energy", "method": {"name": "r²SCAN", "program": "dft", "known_error": "On compounds of Pa to Cm in our tests, with or without rVV10, it missed over 50 measured formation enthalpies by 0.07 to 0.08 eV per atom and 147 volumes by 2.2% on average."}, "notes": ["A learned potential took the relaxation's first steps, and DFT finished it. No distortion of lower symmetry was looked for, except any that an order of spins or orbitals brings, so the crystal may be unstable against one.", "The values with spin–orbit coupling rest on a further run, with no atom moved. All the others leave it out. With Pa to Cm we haven't tested the coupling's effect on the formation energy against measurement, and it can differ much between functionals and between programs.", "The hull is built from a list of measured and predicted phases of these elements, in the same method. Most of those were relaxed by a learned potential and then loosely by DFT, which in a few left the potential's cell as it was.", "In our tests the cohesive energies of Th to Cm missed by up to 1 eV per atom.", "Without spin–orbit coupling, which lowers free atoms of Tl, Pb, Bi and Po, the cohesive energy is too high.", "Our list of phases has no other structure of this formula, so none was compared.", "Neptunium has no stable isotope, so this crystal is radioactive.", "Where empty 5f levels set the gap, that in r²SCAN can be far narrower than a hybrid functional's, and we haven't tested it against measurement.", "With spin–orbit coupling a gap in r²SCAN is usually too narrow, so it needn't be nearer the real one than the gap without."], "values": {"formation_energy_eV_per_atom": -2.195, "energy_above_hull_meV_per_atom": 31, "cohesive_energy_eV_per_atom": 4.71, "band_gap_eV": 0.86, "gap_is_direct": true, "least_direct_gap_eV": 0.86, "density_g_per_cm3": 7.13, "volume_Å3_per_atom": 16.61, "magnetic_order": "none", "formation_energy_with_spin_orbit_eV_per_atom": -2.18, "band_gap_with_spin_orbit_eV": 0.7, "least_direct_gap_with_spin_orbit_eV": 0.71, "dimensions_of_bonding": 3, "is_polar": false, "nearest_neighbours_Å": {"Np–O": 2.02, "Bi–O": 2.34, "Rb–O": 3.09}, "neighbours": {"Rb": "12 O at 3.09 Å [RbO₁₂ cuboctahedron]", "Bi": "6 O at 2.34 Å [BiO₆ octahedron]", "Np": "6 O at 2.02 Å [NpO₆ octahedron]", "O": "1 Np at 2.02 Å, 1 Bi at 2.34 Å and 4 Rb at 3.09 Å"}, "shortest_distances_of_other_pairs_Å": {"Rb–Bi": 3.78, "Rb–Np": 3.78}, "lowest_mixture_of_other_formulas": [{"formula": "Rb2NpO4", "space_group": "I4/mmm", "share_of_atoms": 0.7, "formation_energy_eV_per_atom": -2.708, "structure_is_from": "the Materials Project"}, {"formula": "BiO2", "space_group": "C2/c", "share_of_atoms": 0.3, "formation_energy_eV_per_atom": -1.1, "structure_is_from": "the Materials Project"}], "energy_above_that_mixture_meV_per_atom": 31}, "structure": {"cell": {"a": 8.726}, "sites": [["Rb", "8c", 0.25, 0.25, 0.25], ["Bi", "4a", 0, 0, 0], ["Np", "4b", 0.5, 0.5, 0.5], ["O", "24e", 0.2682, 0, 0]], "relaxed_in": "r²SCAN", "before_relaxation": {"source": "a calculated one from the Alexandria database", "space_group": "Fm-3m", "cell": {"a": 8.818}, "sites": [["Rb", "8c", 0.25, 0.25, 0.25], ["Bi", "4a", 0, 0, 0], ["Np", "4b", 0.5, 0.5, 0.5], ["O", "24e", 0.2687, 0, 0]]}}, "notes_on_the_results": {"notes": ["Through its 6 O, Bi shares corners with 6 Np. Through its 6 O, Np shares corners with 6 Bi. That count leaves out Rb.", "The formation energy is relative to bcc Rb, rhombohedral Bi, α-Np and O₂ molecules.", "The relaxed crystal is itself among the listed phases, one from Alexandria.", "No moments survive from a start with parallel spins.", "The band gap is direct, at a point near k = (0.3, 0.3, 0.3). The conduction bands are as low at Γ, to within 0.01 eV. Here k is in the reciprocal axes of the conventional cell.", "Spin–orbit coupling changes the gap by at most a third, and on average narrows the direct gaps by under a third of the least one, so the bands are taken not to be inverted by it."]}, "run_times": {"relaxation_and_ground_state": ["The learned potential PET-OMat, first guess at the structure, which DFT may not use (10 atoms): 11 s on 4 vCPUs (AMD EPYC).", "r²SCAN single point, 4 runs (10 atoms): from 4 s (4×4×4 k-mesh) to 44 s (4×4×4 k-mesh, spin-polarised) on 4 vCPUs, summing to 72 s.", "r²SCAN relaxation (10 atoms, 5×5×5 k-mesh, 5 steps): 16 s on 4 vCPUs (Intel Xeon).", "r²SCAN single point with band energies, 2 runs (10 atoms, 5×5×5 k-mesh): 5 s (bands at 10 k-points) and 10 s (bands at 48 k-points) on 4 vCPUs (Intel Xeon).", "r²SCAN+SOC single point with band energies (10 atoms, 4×4×4 k-mesh, bands at 7 k-points): 30 s on 4 vCPUs (Intel Xeon).", "r²SCAN+SOC single point with band energies (10 atoms, 4×4×4 k-mesh, with a search for the band edges over many further k-points): 43 s on 16 vCPUs (AMD EPYC).", "Together these used 21 vCPU-minutes."]}}